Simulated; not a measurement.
{"formula": "SrCoPoO5", "space_group": "C2/c", "property": "orbital make-up of the electronic states", "method": {"name": "r²SCAN+U (U = 2.3 eV on Co), with Löwdin's projections of the states", "program": "our DFT code", "known_error": "In our tests on eleven compounds of Cr to Ni, VASP's U, which acts on other orbitals than our DFT code's, gave the d states 1 to 9 points more of the valence edge, in one made the lowest empty state another band's, and moved the d states' centre up by up to 0.4 eV and the anion's p down by up to 0.6 in the five where those were compared, while another choice of orbitals often changes a share by 10 to 60% of itself."}, "notes": ["Our DFT code projects the states on free atoms' orbitals, made orthogonal by Löwdin's method, and our own script averages over energy, so counts and shares are approximate.", "A shell's centre is the mean energy of the middle 80% of its filled states, over all its element's atoms, and its marks are the means around their 10% and 90% points. Its count includes its share of the bonds, so a formally empty shell has one too.", "What a shell has below the lowest energy that is counted, as in the 2s bands of N, O and F, is left out, so its count can be short.", "Energies are from the valence-band top, and states are counted down to −12 eV. A shell may have gaps between its marks, so its centre is a mean and needn't be a level. Weight in a distant band can pull a mark far out, and the centre too.", "The U lowers the filled states of the shell that it acts on and raises the empty ones, so these figures depend on its size.", "The shares of the highest filled and the lowest empty state are means over any states that are degenerate with them. Those within 0.3 eV can differ, since a flatter band nearby can outweigh that state.", "The rest of the states lies in shells that aren't named, such as most elements' outer s, or in no orbital, as between the atoms. Most metals' empty p shells aren't projected on, so their neighbours' counts and shares take in part of that weight.", "The empty d shell of Sr is projected on for the shares, and not for the counts.", "The d shell of Sr is wide enough to take in part of the neighbours' states, so its weight in the filled states can be too high.", "These states are calculated without spin–orbit coupling, which would split Po 6p.", "The remaining notes are on the crystal's structure and ground state.", "Nearly all the compounds of Po from which the hull is built are copies of like elements' compounds, so a missing competing phase is likelier than usual.", "Without spin–orbit coupling, the gap in r²SCAN+U of a compound of Pb, Bi or Po can be far wider than the real one, as it is in PbTe and Bi₂Te₃.", "r²SCAN+U can choose the wrong magnetic order, or give one to a crystal that really has none."], "caution": "The crystal's structure or ground state is in some doubt; see the notes after the results.", "values": {"filled_shells": {"Co 3d": {"electrons_per_atom": 7.1, "centre_eV": -2.7, "lower_mark_eV": -5.2, "upper_mark_eV": -0.2}, "Po 6p": {"electrons_per_atom": 1.3, "centre_eV": -5.51, "lower_mark_eV": -6.7, "upper_mark_eV": -3.2}, "O 2p": {"electrons_per_atom": 5.1, "centre_eV": -2.8, "lower_mark_eV": -5.5, "upper_mark_eV": -1.1}}, "shares_within_0.3_eV_of_the_valence_band_top_percent": {"Co 3d": 62, "O 2p": 36, "Sr 4d": 1, "the rest": 2}, "shares_within_0.3_eV_of_the_conduction_band_bottom_percent": {"O 2p": 57, "Co 3d": 10, "the rest": 33}, "shares_of_the_highest_filled_state_percent": {"Co 3d": 60, "O 2p": 38, "the rest": 2}, "shares_of_the_lowest_empty_state_percent": {"O 2p": 53, "Co 3d": 12, "the rest": 34}}, "structure": {"cell": {"a": 7.005, "b": 9.598, "c": 7.721, "beta": 114.16}, "sites": [["Sr", "4e", 0, 0.3362, 0.25], ["Co", "4e", 0, 0.6899, 0.25], ["Po", "4a", 0, 0, 0], ["O", "4e", 0, 0.077, 0.25], ["O", "8f", 0.1025, 0.1975, 0.5979], ["O", "8f", 0.1938, 0.4449, 0.9202]], "relaxed_in": "r²SCAN+U (U = 2.3 eV on Co)", "starting_structure": "a guess, made by putting other elements into another crystal's structure, with its cell estimated from like compounds, by learned potentials and a fit to DFT's volumes"}, "ground_state": {"method": "r²SCAN+U", "program": "our DFT code", "energy_above_hull_meV_per_atom": 73, "magnetic_order": "antiferromagnetic"}, "notes_on_the_results": {"notes": ["The remaining notes are on the crystal's structure and ground state.", "The electrons with a U may settle in several states, and this is the lowest that a search found in this cell.", "The ground state's band edges weren't searched for again with spin–orbit coupling, so its gap with that may be too wide."]}, "run_times": {"this_property": ["Our DFT code, r²SCAN+U single point with density of states, 2 runs (32 atoms, 60 k-points, 432-point k-mesh for the density of states, spin-polarised): 1.7 to 3.1 min each on 16 vCPUs.", "Of these, the runs added for the analysis of the shells (methods run: r²SCAN+U) used 28 vCPU-minutes.", "Of these, the runs added for the analysis of the band edges (methods run: r²SCAN+U) used 49 vCPU-minutes.", "A calculation may also rest on runs that weren't added for it."]}}